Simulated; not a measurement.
{"material": "Al0.75Sc0.25N with Mg on 4.17% of the cation sites and Si on 4.17% of the cation sites, stress-free", "wanted": "its permittivity, stiffness and piezoelectric constants", "series": ["Wurtzites with 2 Mg on cation sites and 2 Si on cation sites, in a cell of 48 formula units, stress-free: the host changes", "Al0.75Sc0.25N with 2 Mg on cation sites and 2 X on cation sites, in a cell of 48 formula units, stress-free: the element X changes", "Al0.75Sc0.25N with n Mg on cation sites and n Si on cation sites, in a cell of 48 formula units, stress-free: the number n changes", "Al0.75Sc0.25N with 2 X on cation sites and 2 Si on cation sites, in a cell of 48 formula units, stress-free: the element X changes"], "method": "Plane-wave PAW DFT in our DFT code, at 0 K, in a neutral periodic cell of 48 formula units, Al32Sc12Si2Mg2N48, with a smooth cutoff centred at 570 eV (510 in HSE06). Structures were searched with the learned potential PET-MAD, and relaxed on the forces of r²SCAN+rVV10. The cations are in one fixed quasi-random arrangement. The cell's a and c are relaxed, and it keeps its hexagonal shape. Values in r²SCAN, PBEsol, LDA and HSE06 are each relaxed again in that functional, on its own lattice. Gaps are between the last filled and the first empty level on four k-points that include Γ, after a search for lower electronic states. Optical permittivities and Born charges are by perturbation theory, on k-points that our DFT code refines. The ions' harmonic response, the stiffness and the Berry phases are by finite differences on the k-point (¼, ¼, ¼), and in HSE06 on those four points.", "definitions": "Permittivities are relative and at fixed strain, stiffnesses are at fixed field, and piezoelectric constants are the proper ones. All are those of one domain, with no part from moving walls, hopping defects or a change of phase. Axis 3 is c, from a cation to the anion that it bonds along c, and the tensors are averaged about it. d33f = e33/C33 and e31f = e31 − e33·C13/C33 are a clamped film's, kt² = e33²/(e33² + ε₀·ε33·C33), and the sound speed is the longitudinal one at open circuit. The effective polar frequency is that at which one vibration with all the Born charges' strength would give the ions' part of the permittivity. The shifts are means along axis 3, for a field or a strain along it, and linearity is tested only there. Coordinations are Hoppe's effective ones.", "known_errors": ["Mean errors of r²SCAN+rVV10 against measurements at room temperature, with marks that were set beforehand: undoped wurtzites' stiffness, 5% on 15 values (mark 10%); undoped wurtzites' piezoelectric constants, 17% on 6 values (mark 20%); undoped wurtzites' static permittivity, 8% on 5 values (mark 15%); AlScN's stiffness, 5% on 14 values (mark 10%) and 8% on 6 changes with doping (mark 50%); AlScN's piezoelectric constants e, 10% on 11 values (mark 20%) and 22% on 2 changes with doping (mark 50%); AlScN's piezoelectric constants d, 13% on 7 values (mark 30%); d33 in wurtzite alloys other than AlScN, 57% on 4 values (mark 30%), which misses; their gain in d33, 37% on 6 changes with doping (mark 50%); AlN alloys' coupling, 36% on 7 values (mark 30%) and 65% on 2 changes with doping (mark 50%), which misses; AlN alloys' sound speed, 6% on 5 values (mark 7%) and 20% on 3 changes with doping (mark 50%); AlN alloys' static permittivity, 19% on 8 values (mark 20%); wurtzites' optical permittivity, 12% on 11 values (mark 10%) and 37% on 5 changes with doping (mark 50%), which misses.", "For AlN and its alloys alone, the sizes were off by these amounts: static permittivity −35 to +15% (9 values); constants e −13 to +24% (14 values); constants d −22 to +28% (9 values); coupling −4 to +94% (7 values); stiffness −16 to +14% (19 values); optical permittivity −6 to −3% (3 values).", "Most alloys' measured values are films' or resonators', and laboratories differ by up to about half, so that error may not all be the method's. Strained films, GaN's piezoelectric constants and hosts other than AlN, GaN and ZnO weren't checked against measurements.", "Against denser k-meshes, in three alloys, the semilocal permittivities, stiffnesses and e33 moved by 0.2% at most, and the shears' e by under 2%.", "In 8 polar cells VASP, along our DFT code's patterns of shifts, differed on average by 12.6% in the ions' part of ε33, 1.2% in e33 and 0.3% in C33.", "In 12 nitride alloys, the standard deviation between two or three quasi-random arrangements was 0 to 8% in e33, 1 to 12% in d33f and 0 to 5% in ε33."], "phases": {"wurtzite": {"static_permittivity_33": {"r²SCAN+rVV10": 12.17, "r²SCAN": 12.18, "PBEsol": 13.01, "LDA": 12.79, "HSE06": 12.05}, "static_permittivity_11": {"r²SCAN+rVV10": 9.12, "r²SCAN": 9.16, "PBEsol": 9.68, "LDA": 9.48, "HSE06": 8.97}, "optical_permittivity_33": {"r²SCAN+rVV10": 5.02, "r²SCAN": 5.0, "PBEsol": 5.49, "LDA": 5.42, "HSE06": 4.8}, "optical_permittivity_11": {"r²SCAN+rVV10": 4.8, "r²SCAN": 4.78, "PBEsol": 5.21, "LDA": 5.15, "HSE06": 4.6}, "e33_C_per_m2": {"r²SCAN+rVV10": 2.26, "r²SCAN": 2.18, "PBEsol": 2.37, "LDA": 2.5, "HSE06": 2.26}, "e31_C_per_m2": {"r²SCAN+rVV10": -0.71, "r²SCAN": -0.68, "PBEsol": -0.74, "LDA": -0.78, "HSE06": -0.7}, "e15_C_per_m2": {"r²SCAN+rVV10": -0.28, "r²SCAN": -0.27, "PBEsol": -0.29, "LDA": -0.31, "HSE06": -0.27}, "d33_pm_per_V": {"r²SCAN+rVV10": 15.1, "r²SCAN": 14.2, "PBEsol": 18.6, "LDA": 19.7, "HSE06": 15.3}, "d31_pm_per_V": {"r²SCAN+rVV10": -5.6, "r²SCAN": -5.2, "PBEsol": -6.8, "LDA": -7.2, "HSE06": -5.6}, "d15_pm_per_V": {"r²SCAN+rVV10": -2.7, "r²SCAN": -2.6, "PBEsol": -3.0, "LDA": -3.0, "HSE06": -2.6}, "d33f_pm_per_V": {"r²SCAN+rVV10": 9.26, "r²SCAN": 8.86, "PBEsol": 10.78, "LDA": 11.09, "HSE06": 9.36}, "e31f_C_per_m2": {"r²SCAN+rVV10": -1.9, "r²SCAN": -1.79, "PBEsol": -2.1, "LDA": -2.26, "HSE06": -1.9}, "thickness_coupling_kt2_percent": {"r²SCAN+rVV10": 16.2, "r²SCAN": 15.2, "PBEsol": 18.2, "LDA": 19.7, "HSE06": 16.6}, "C33_GPa": {"r²SCAN+rVV10": 244, "r²SCAN": 246, "PBEsol": 220, "LDA": 225, "HSE06": 242}, "C11_GPa": {"r²SCAN+rVV10": 326, "r²SCAN": 325, "PBEsol": 306, "LDA": 321, "HSE06": 328}, "C12_GPa": {"r²SCAN+rVV10": 148, "r²SCAN": 144, "PBEsol": 144, "LDA": 154, "HSE06": 146}, "C13_GPa": {"r²SCAN+rVV10": 128, "r²SCAN": 125, "PBEsol": 126, "LDA": 134, "HSE06": 128}, "C44_GPa": {"r²SCAN+rVV10": 104, "r²SCAN": 104, "PBEsol": 97, "LDA": 101, "HSE06": 106}, "sound_speed_along_c_km_per_s": {"r²SCAN+rVV10": 9.31, "r²SCAN": 9.31, "PBEsol": 8.96, "LDA": 9.04, "HSE06": 9.3}, "gap_eV": {"r²SCAN+rVV10": 3.53, "r²SCAN": 3.55, "PBEsol": 3.09, "LDA": 3.07, "HSE06": 4.46}, "lattice_constants_A": {"r²SCAN+rVV10": [3.224, 4.996], "r²SCAN": [3.227, 5.009], "PBEsol": [3.23, 4.989], "LDA": [3.206, 4.94], "HSE06": [3.225, 4.995]}, "what_explains_them_in_r²SCAN+rVV10": {"c_over_a": 1.55, "mean_u": 0.3915, "least_and_most_buckling_of_a_column_A": [0.33, 0.67], "volume_per_cation_site_A3": 22.48, "density_g_per_cm3": 3.355, "by_element": {"Al": {"coordination": 4.0, "bond_A": 1.9, "bader_charge_e": 2.5, "born_charge_11_33_e": [2.61, 2.74], "shift_against_N_pm_per_MV_per_cm": 0.25, "shift_against_N_pm_per_percent_of_strain": 0.98}, "Si": {"coordination": 4.0, "bond_A": 1.779, "bader_charge_e": 3.14, "born_charge_11_33_e": [3.23, 3.28], "shift_against_N_pm_per_MV_per_cm": 0.19, "shift_against_N_pm_per_percent_of_strain": 0.65}, "Sc": {"coordination": 4.0, "bond_A": 2.074, "bader_charge_e": 1.88, "born_charge_11_33_e": [2.98, 3.25], "shift_against_N_pm_per_MV_per_cm": 0.45, "shift_against_N_pm_per_percent_of_strain": 2.33}, "Mg": {"coordination": 4.0, "bond_A": 2.058, "bader_charge_e": 1.69, "born_charge_11_33_e": [1.86, 1.95], "shift_against_N_pm_per_MV_per_cm": 0.31, "shift_against_N_pm_per_percent_of_strain": 1.42}, "N": {"coordination": 3.7, "bond_A": 1.924, "bader_charge_e": -2.34, "born_charge_11_33_e": [-2.7, -2.86]}}, "largest_shear_stress_that_the_held_shape_leaves_GPa": 0.9, "effective_polar_frequency_11_33_per_cm": [622, 512], "ions'_part_of_the_permittivity_33": {"linear": 7.15, "between fields of ±1 MV/cm": 7.14}, "with_the_ions_clamped": {"e33_C_per_m2": -0.49, "C33_GPa": 389}, "ions'_part_of_e33_C_per_m2": {"linear": 2.75, "between strains of ±0.5%": 2.75}}, "second_code": {"method": "VASP 6.6.1, in r²SCAN+rVV10 at 600 eV on a shifted 2×2×2 k-mesh, from its own forces, stresses and Berry phases at our DFT code's structure, with the ions free only along our DFT code's patterns of shifts", "ions'_part_of_the_permittivity_33": {"our DFT code": 7.15, "VASP": 7.0}, "e33_C_per_m2": {"our DFT code": 2.26, "VASP": 2.26}, "C33_GPa": {"our DFT code": 244, "VASP": 244}}}}, "changes": {"from": "AlN with Sc on 25% of the cation sites, stress-free", "the wurtzite phase's static permittivity along c": {"r²SCAN+rVV10": 0.2, "r²SCAN": 0.2, "PBEsol": 0.21, "LDA": 0.21, "HSE06": 0.19, "methods_agree_on_the_sign": "yes"}, "the wurtzite phase's e33, in C/m²": {"r²SCAN+rVV10": 0.01, "r²SCAN": 0.01, "PBEsol": 0.01, "LDA": 0.01, "HSE06": -0.01, "methods_agree_on_the_sign": "too close to tell"}, "the wurtzite phase's d33 with its plane clamped, in pm/V": {"r²SCAN+rVV10": 0.2, "r²SCAN": 0.2, "PBEsol": 0.23, "LDA": 0.25, "HSE06": 0.16, "methods_agree_on_the_sign": "yes"}, "the wurtzite phase's thickness coupling kt², in %": {"r²SCAN+rVV10": 0.1, "r²SCAN": 0.2, "PBEsol": 0.2, "LDA": 0.2, "HSE06": 0.0, "methods_agree_on_the_sign": "too close to tell"}, "the wurtzite phase's C33, in GPa": {"r²SCAN+rVV10": -4, "r²SCAN": -5, "PBEsol": -4, "LDA": -5, "HSE06": -4, "methods_agree_on_the_sign": "yes"}}, "r²SCAN+rVV10_structure_of_the_wurtzite_phase": {"cell_A": [[9.671, 0.0, 0.0], [0.0, 11.167, 0.0], [0.0, 0.0, 9.992]], "fractional_positions": {"Al": "0.9999 0.0036 0.0022; 0.1616 0.2491 0.0019; 0.9989 0.1639 0.2512; 0.1597 0.4098 0.2467; 0.9937 0.0018 0.5019; 0.1530 0.2549 0.5006; 0.9947 0.1701 0.7546; 0.9986 0.4970 0.9946; 0.1572 0.9197 0.2582; 0.9946 0.4976 0.5035; 0.1555 0.7521 0.5079; 0.9902 0.6660 0.7476; 0.1596 0.9211 0.7483; 0.3303 0.1738 0.2639; 0.5038 0.4110 0.2598; 0.5091 0.2487 0.4998; 0.3322 0.4951 0.0054; 0.5029 0.7508 0.9970; 0.5081 0.9215 0.2591; 0.5112 0.7501 0.5056; 0.5049 0.9128 0.7458; 0.8383 0.2459 0.9995; 0.6698 0.1626 0.2581; 0.6755 0.9978 0.5046; 0.8344 0.2509 0.5026; 0.6745 0.1652 0.7490; 0.8358 0.7517 0.0002; 0.8366 0.9195 0.2534; 0.6796 0.5022 0.5044; 0.8356 0.7504 0.5036; 0.6795 0.6733 0.7576; 0.8411 0.9170 0.7497", "Si": "0.1561 0.4130 0.7550; 0.8396 0.4131 0.7567", "Sc": "0.1552 0.7515 0.9905; 0.3299 0.9989 0.0101; 0.5022 0.2535 0.0026; 0.3327 0.9946 0.4823; 0.3290 0.1645 0.7363; 0.5025 0.4182 0.7362; 0.3322 0.6733 0.2417; 0.3233 0.4968 0.4829; 0.3312 0.6678 0.7430; 0.6732 0.9943 0.9939; 0.8351 0.4129 0.2451; 0.6693 0.6707 0.2415", "Mg": "0.0015 0.6673 0.2526; 0.6669 0.5027 0.9909", "N": "0.0001 0.0039 0.1940; 0.1641 0.2458 0.1938; 0.9961 0.1657 0.4439; 0.1427 0.4103 0.4348; 0.9985 0.0096 0.6913; 0.1446 0.2658 0.6932; 0.0005 0.1671 0.9434; 0.1637 0.4144 0.9332; 0.0119 0.4943 0.1782; 0.1656 0.7669 0.1924; 0.9980 0.6609 0.4630; 0.1451 0.9111 0.4464; 0.9982 0.4881 0.7017; 0.1487 0.7563 0.7026; 0.9813 0.6540 0.9342; 0.1555 0.9283 0.9350; 0.3327 0.0054 0.2312; 0.5015 0.2455 0.2164; 0.3280 0.1855 0.4588; 0.5166 0.4150 0.4588; 0.3333 0.9834 0.6927; 0.5154 0.2410 0.6896; 0.3218 0.1724 0.9437; 0.4866 0.4220 0.9359; 0.3321 0.4817 0.2041; 0.4997 0.7697 0.1851; 0.3326 0.6827 0.4624; 0.5211 0.9102 0.4473; 0.2999 0.4862 0.6914; 0.5180 0.7487 0.6936; 0.3405 0.6584 0.9570; 0.4959 0.9083 0.9327; 0.6689 0.0025 0.2037; 0.8331 0.2347 0.1890; 0.6733 0.1637 0.4499; 0.8349 0.4141 0.4541; 0.6740 0.9996 0.6981; 0.8349 0.2604 0.6958; 0.6805 0.1709 0.9349; 0.8458 0.4056 0.9313; 0.6547 0.4921 0.1957; 0.8384 0.7651 0.1865; 0.6721 0.6645 0.4534; 0.8356 0.9159 0.4460; 0.7001 0.5034 0.7011; 0.8357 0.7549 0.6930; 0.6697 0.6808 0.9451; 0.8528 0.9115 0.9369"}}, "run_times": ["one phase's search with PET-MAD, and its r²SCAN+rVV10 relaxations in our DFT code, 2 runs (96 atoms): 170 to 286 s each on 8 vCPUs (Intel Xeon).", "r²SCAN+rVV10 relaxations and responses to fields and strains, for 1 phase, in our DFT code (96 atoms): 650 s on 16 vCPUs (AMD EPYC).", "the phases relaxed again in r²SCAN, in our DFT code, with steps from PET-MAD (96 atoms): 66 s on 8 vCPUs (Intel Xeon).", "r²SCAN relaxations and responses to fields and strains, for 1 phase, in our DFT code (96 atoms): 608 s on 16 vCPUs (Intel Xeon).", "the phases relaxed again in PBEsol, in our DFT code, with steps from PET-MAD (96 atoms): 32 s on 8 vCPUs (AMD EPYC).", "PBEsol relaxations and responses to fields and strains, for 1 phase, in our DFT code (96 atoms): 1,075 s on 16 vCPUs (Intel Xeon).", "the phases relaxed again in LDA, in our DFT code, with steps from PET-MAD (96 atoms): 62 s on 8 vCPUs (Intel Xeon).", "LDA relaxations and responses to fields and strains, for 1 phase, in our DFT code (96 atoms): 321 s on 16 vCPUs (Intel Xeon).", "HSE06 relaxations and responses to fields and strains, for 1 phase, in our DFT code (96 atoms): 10,709 s on 16 vCPUs (Intel Xeon)."]}